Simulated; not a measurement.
{"formula": "La2IBr5", "space_group": "Pm", "property": "Bader charges", "method": {"name": "r²SCAN+rVV10, with Bader's analysis of the density", "program": "our DFT code", "known_error": "In our tests on over 100 crystals, our DFT code's and VASP's mean charges of an element differed by 0.01 e in the median, and by about 0.3 e at most, in perchlorates, where our DFT code's match a calculation with all the electrons."}, "notes": ["A Bader charge is not an oxidation state: in a salt it's usually smaller, and in an alloy it also counts how the atoms share the space.", "Our own script averages the atoms' charges, and gives any maximum of the density on a bond between two like atoms of a non-metal or metalloid to those atoms.", "The values leave out spin–orbit coupling.", "The remaining notes are on the crystal's structure and ground state.", "The gap of a halide in r²SCAN+rVV10 is typically 25 to 35% too narrow, by our tests.", "With spin–orbit coupling a gap in r²SCAN+rVV10 is usually too narrow, so it needn't be nearer the real one than the gap without."], "structure": {"cell": {"a": 7.907, "b": 4.53, "c": 8.144, "beta": 117.8}, "sites": [["La", "1a", 0, 0, 0], ["La", "1b", 0.3386, 0.5, 0.6675], ["I", "1a", 0.4027, 0, 0.4077], ["Br", "1a", 0.0589, 0, 0.63], ["Br", "1a", 0.5784, 0, 0.9418], ["Br", "1b", 0.2743, 0.5, 0.0156], ["Br", "1b", 0.7682, 0.5, 0.7352], ["Br", "1b", 0.9709, 0.5, 0.2485]], "relaxed_in": "r²SCAN+rVV10", "starting_structure": "a calculated one from the Open Quantum Materials Database"}, "values": {"mean_charges_e": {"La": 2.0, "I": -0.59, "Br": -0.68}, "mean_basin_volumes_Å3": {"La": 21.0, "I": 42.4, "Br": 33.2}}, "ground_state": {"method": "r²SCAN+rVV10", "program": "our DFT code", "energy_above_hull_meV_per_atom": 8, "magnetic_order": "none"}, "notes_on_the_results": {"notes": ["The basins leave out 3% of the cell, where the density is under 0.001 electrons per bohr³."]}, "run_times": {"this_property": ["Our DFT code, r²SCAN+rVV10 single point with Bader charges (8 atoms, 144 k-points): 30 s on 4 vCPUs (AMD EPYC)."]}}